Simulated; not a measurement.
{"formula": "Ba2RhPt3Sn4", "space_group": "P-4m2", "property": "relaxed structure and formation energy", "method": {"name": "r²SCAN", "program": "our DFT code", "known_error": "On alloys and other crystals with few anions or none in our tests, it missed measured formation enthalpies by 0.05 eV per atom and volumes by 1.5% on average. Its competing phases and elements may have used any of our builds. Put on one zero, their energies agreed within 0.13 meV per atom in nine of ten, but about one magnetic run in fifty ended in another state."}, "notes": ["A learned potential took the relaxation's first steps, and DFT finished it. No distortion of lower symmetry was looked for, except any that an order of spins or orbitals brings, so the crystal may be unstable against one.", "The values with spin–orbit coupling rest on a further run, with no atom moved. All the others leave it out. In our tests on six compounds, our DFT code and VASP differed by 0.01 eV per atom on average in the coupling's effect on the formation energy.", "The hull is built from a list of measured and predicted phases of these elements, in the same method. Most of those were relaxed by a learned potential and then loosely by DFT, which in a few left the potential's cell as it was.", "In our tests the cohesive energies of 22 transition metals missed by 0.4 eV per atom on average, and a compound carries its elements' errors in proportion.", "The states at the Fermi level are averaged over about 0.1 eV.", "A label such as Pt1 counts that element's sites, in the structure's order.", "The formation energy is relative to bcc Ba, fcc Rh, fcc Pt and grey Sn.", "Our list of phases has no other structure of this formula, so none was compared.", "r²SCAN puts grey tin, the reference for Sn, about 0.1 eV per atom too far below white tin, the metal (against the real difference in Mehl et al., arXiv:2010.07168). So a metal's formation energy can be about 0.1 eV too high for each Sn atom, as our fit to measured intermetallics also finds, with a wide scatter. That changes its energy above the hull only where elemental Sn is a competing phase."], "structure": {"cell": {"a": 4.731, "c": 10.731}, "sites": [["Ba", "2g", 0, 0.5, 0.2455], ["Rh", "1a", 0, 0, 0], ["Pt", "1b", 0.5, 0.5, 0], ["Pt", "2g", 0, 0.5, 0.6269], ["Sn", "1c", 0.5, 0.5, 0.5], ["Sn", "1d", 0, 0, 0.5], ["Sn", "2g", 0, 0.5, 0.8821]], "relaxed_in": "r²SCAN", "before_relaxation": {"source": "a calculated one from the Alexandria database", "space_group": "P-4m2", "cell": {"a": 4.73, "c": 10.973}, "sites": [["Ba", "2g", 0, 0.5, 0.2472], ["Rh", "1a", 0, 0, 0], ["Pt", "1b", 0.5, 0.5, 0], ["Pt", "2g", 0, 0.5, 0.629], ["Sn", "1c", 0.5, 0.5, 0.5], ["Sn", "1d", 0, 0, 0.5], ["Sn", "2g", 0, 0.5, 0.8798]]}}, "values": {"formation_energy_eV_per_atom": -0.811, "energy_above_hull_meV_per_atom": 11, "cohesive_energy_eV_per_atom": 4.77, "band_gap_eV": 0.0, "states_at_fermi_level_per_eV_per_atom": 0.54, "unenhanced_sommerfeld_coefficient_mJ_per_K2_per_mol_of_atoms": 1.27, "density_g_per_cm3": 9.94, "volume_Å3_per_atom": 24.02, "magnetic_order": "none", "formation_energy_with_spin_orbit_eV_per_atom": -0.79, "band_gap_with_spin_orbit_eV": 0.0, "states_at_fermi_level_with_spin_orbit_per_eV_per_atom": 0.55, "dimensions_of_bonding": 3, "is_polar": false, "nearest_neighbours_Å": {"Pt–Sn": 2.68, "Rh–Sn": 2.68, "Ba–Rh": 3.54}, "neighbours": {"Ba": "2 Rh at 3.54 Å, 6 Pt (2 at 3.54 and 4 at 3.62 Å) and 9 Sn (8 at 3.61 and 1 at 3.90 Å)", "Rh": "4 Sn at 2.68 Å, 4 Pt at 3.35 Å and 4 Ba at 3.54 Å", "Pt1": "4 Sn at 2.68 Å, 4 Rh at 3.35 Å and 4 Ba at 3.54 Å", "Pt2": "5 Sn (4 at 2.73 and 1 at 2.74 Å) and 4 Ba at 3.62 Å", "Sn1 and Sn2": "4 Pt at 2.73 Å, 4 Sn at 3.35 Å and 4 Ba at 3.61 Å", "Sn3": "2 Rh at 2.68 Å, 3 Pt (2 at 2.68 and 1 at 2.74 Å) and 5 Ba (4 at 3.61 and 1 at 3.90 Å)"}, "lowest_mixture_of_other_formulas": [{"formula": "BaPt2Sn2", "space_group": "P2_1/m", "share_of_atoms": 0.5, "formation_energy_eV_per_atom": -0.869, "structure_is_from": "OQMD"}, {"formula": "BaRhPtSn2", "space_group": "P4/nmm", "share_of_atoms": 0.5, "formation_energy_eV_per_atom": -0.776, "structure_is_by_analogy": true}], "energy_above_that_mixture_meV_per_atom": 11}, "notes_on_the_results": {"notes": ["No lower state came from starting with parallel or opposed spins."]}, "run_times": {"relaxation_and_ground_state": ["The learned potential PET-MAD, first guess at the structure, which DFT may not use (10 atoms): 17 s on 4 vCPUs (AMD EPYC).", "Our DFT code, r²SCAN single point, 8 runs: from 11 s (10 atoms, 128 k-points, light settings) to 55 s (20 atoms, 64 k-points, spin-polarised, light settings) on 4 vCPUs (AMD EPYC), summing to 3.9 min.", "Our DFT code, r²SCAN single point (20 atoms, 64 k-points, spin-polarised, light settings): 22 s on 16 vCPUs (AMD EPYC).", "Our DFT code, r²SCAN relaxation (10 atoms, 192 k-points, 5 steps): 15 s on 16 vCPUs (AMD EPYC).", "Our DFT code, r²SCAN single point with band energies (10 atoms, 196 k-points, bands at 111 k-points): 17 s on 16 vCPUs (AMD EPYC).", "Our DFT code, r²SCAN single point with density of states (10 atoms, 72 k-points, 576-point k-mesh for the density of states): 15 s on 4 vCPUs (AMD EPYC).", "Our DFT code, r²SCAN+SOC single point with density of states (10 atoms, 72 k-points, 576-point k-mesh for the density of states): 30 s on 16 vCPUs (AMD EPYC).", "Together these used 40 vCPU-minutes."]}}